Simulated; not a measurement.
{"formula": "RbUIrO6", "space_group": "Imma", "property": "relaxed structure and formation energy", "method": {"name": "r²SCAN", "program": "The DFT code, and the DFT code for spin–orbit coupling, in r²SCAN's locally collinear form", "known_error": "On compounds of Pa to Cm in our tests, with or without rVV10, it missed over 50 measured formation enthalpies by 0.07 to 0.08 eV per atom and 147 volumes by 2.2% on average. Its competing phases and elements may have used any of our builds. Put on one zero, their energies agreed within 0.13 meV per atom in nine of ten, but about one magnetic run in fifty ended in another state."}, "notes": ["A learned potential took the relaxation's first steps, and DFT finished it. No distortion of lower symmetry was looked for, except any that an order of spins or orbitals brings, so the crystal may be unstable against one.", "The values with spin–orbit coupling rest on a further run, with no atom moved and the spins started along c. All the others leave it out. With Pa to Cm we haven't tested the coupling's effect on the formation energy against measurement, and it can differ much between functionals and between programs.", "The hull is built from a list of measured and predicted phases of these elements, in the same method. Most of those were relaxed by a learned potential and then loosely by DFT, which in a few left the potential's cell as it was.", "In our tests the cohesive energies of 22 transition metals missed by 0.4 eV per atom on average, and a compound carries its elements' errors in proportion.", "In our tests the cohesive energies of Th to Cm missed by up to 1 eV per atom.", "A label such as O1 counts that element's sites, in the structure's order.", "The formation energy is relative to bcc Rb, α-U, fcc Ir and O₂ molecules.", "Our list of phases has no other structure of this formula, so none was compared.", "Uranium has no stable isotope, so this crystal is radioactive.", "Its two gaps alone don't show whether spin–orbit coupling has inverted the bands.", "The magnetic orders were compared without spin–orbit coupling, which is strong on Ir, and can change which is lowest.", "r²SCAN can choose the wrong magnetic order, or give one to a crystal that really has none."], "caution": "Some of these results are doubtful; see the notes after them.", "structure": {"cell": {"a": 7.171, "b": 7.841, "c": 10.615}, "sites": [["Rb", "4e", 0, 0.25, 0.6129], ["U", "4a", 0, 0, 0], ["Ir", "4c", 0.25, 0.25, 0.25], ["O", "4e", 0, 0.25, 0.2919], ["O", "4e", 0, 0.25, 0.9226], ["O", "16j", 0.2071, 0.0717, 0.1227]], "relaxed_in": "r²SCAN", "before_relaxation": {"source": "a calculated one from the Alexandria database", "space_group": "Imma", "cell": {"a": 7.281, "b": 7.893, "c": 10.718}, "sites": [["Rb", "4e", 0, 0.25, 0.6156], ["U", "4a", 0, 0, 0], ["Ir", "4c", 0.25, 0.25, 0.25], ["O", "4e", 0, 0.25, 0.2989], ["O", "4e", 0, 0.25, 0.9229], ["O", "16j", 0.2031, 0.0719, 0.1232]]}}, "values": {"formation_energy_eV_per_atom": -2.13, "energy_above_hull_meV_per_atom": 61, "cohesive_energy_eV_per_atom": 5.51, "band_gap_eV": 0.1, "gap_is_direct": false, "least_direct_gap_eV": 0.13, "density_g_per_cm3": 6.81, "volume_Å3_per_atom": 16.58, "magnetic_order": "antiferromagnetic", "kind_of_order_is_decided_in_this_method": true, "net_moment_μB_per_formula_unit": 0.0, "formation_energy_with_spin_orbit_eV_per_atom": -2.177, "band_gap_with_spin_orbit_eV": 0.08, "dimensions_of_bonding": 3, "is_polar": false, "nearest_neighbours_Å": {"Ir–O": 1.85, "U–O": 2.05, "Rb–O": 3.28}, "neighbours": {"Rb": "12 O at 3.28 to 3.61 Å [6 more O at 4.05 to 4.06 Å]", "U": "6 O (4 at 2.05 and 2 at 2.13 Å) [UO₆ octahedron]", "Ir": "6 O (2 at 1.85 and 4 at 1.97 Å) [IrO₆ octahedron]", "O1": "2 Ir at 1.85 Å (152° apart) and 1 Rb at 3.41 Å", "O2": "2 U at 2.13 Å (135° apart) and 3 Rb (1 at 3.29 and 2 at 3.61 Å)", "O3": "1 Ir at 1.97 Å, 1 U at 2.05 Å and 2 Rb at 3.28 and 3.55 Å"}, "shortest_distances_of_other_pairs_Å": {"Ir–Ir": 3.59, "U–Ir": 3.75, "U–U": 3.92}, "lowest_mixture_of_other_formulas": [{"formula": "Rb2U2O7", "space_group": "Imma", "share_of_atoms": 0.611, "formation_energy_eV_per_atom": -3.064, "structure_is_by_analogy": true}, {"formula": "IrO2", "space_group": "P4_2/mnm", "share_of_atoms": 0.333, "formation_energy_eV_per_atom": -0.949, "structure_is_from": "the Materials Project"}, {"formula": "O2", "space_group": "C2/m", "share_of_atoms": 0.056, "formation_energy_eV_per_atom": -0.028, "structure_is_from": "the Materials Project"}], "energy_above_that_mixture_meV_per_atom": 61}, "notes_on_the_results": {"notes": ["Through its 6 O, U shares corners with 2 U (U–O–U 135°) and 4 Ir. Through its 6 O, Ir shares corners with 4 U and 2 Ir (Ir–O–Ir 152°). That count leaves out Rb.", "The Rb₂U₂O₇ in the mixture lies 12 meV per atom below a measured form, which is in space group P2_1/c (COD 1529012).", "Against the structure on which the magnetic orders were first compared, the lowest one's relaxation shifts atoms by up to 0.10 Å.", "The band gap is indirect, from a point near k = (0.17, 0, 0.17) to a point near k = (0, 0.22, 0). At their nearest, the two edges' k-points lie 0.25 Å⁻¹ apart. The least direct gap lies at a point near k = (0, 0, 0.19). Here k is in the reciprocal axes of the conventional cell.", "Without a U, the gap in r²SCAN of a compound with moments on an open d shell can be several times too narrow.", "Spin–orbit coupling takes its largest spin moment from 0.43 to 0.30 μB.", "The two runs' gaps are 0.08 eV with the coupling and 0.11 eV without it. The gap with the coupling is given as it stands, so its difference from the ground state's own gap includes the change of PAW data. The run with the coupling was started afresh, and also from larger moments. The starts ended within 0.1 meV per atom of each other, and the first is given.", "With spin–orbit coupling, Ir's spin density can point many ways within each atom, and r²SCAN has no unique form for that. The run with it takes the locally collinear form, which follows the spin's direction at each point. The gap and Ir's spin can depend strongly on that choice, and on the code. The projected form, which is the DFT code's default and takes only the spin along one axis, tends to give narrower gaps, and the multicollinear form wider ones. None is known to be the most accurate. We haven't tested this form's energies or densities of states against another code."]}, "run_times": {"relaxation_and_ground_state": ["The learned potential PET-OMat, first guess at the structure, which DFT may not use (18 atoms): 9 s on 4 vCPUs (AMD EPYC).", "r²SCAN single point, 4 runs (18 atoms): from 17 s (4×4×4 k-mesh, spin-polarised, light settings) to 32 s (45 k-points, spin-polarised) on 4 vCPUs (Intel Xeon), summing to 87 s.", "r²SCAN single point, 8 runs (spin-polarised): from 20 s (18 atoms, 4×4×4 k-mesh, light settings) to 63 s (36 atoms, 36 k-points, light settings) on 16 vCPUs (Intel Xeon), summing to 5.0 min.", "r²SCAN relaxation, 2 runs (18 atoms, 144 k-points, spin-polarised, 7 steps): 4.0 to 4.8 min each on 16 vCPUs (Intel Xeon).", "r²SCAN single point with band energies, 4 runs (18 atoms, 140 k-points, spin-polarised): from 17 s (bands at 15 k-points) to 72 s (bands at 146 k-points) on 16 vCPUs, summing to 2.6 min.", "r²SCAN single point with band energies (18 atoms, 48 k-points, bands at 16 k-points, spin-polarised): 30 s on 16 vCPUs (Intel Xeon).", "r²SCAN+SOC single point with band energies, 2 runs (18 atoms, 48 k-points, bands at 16 k-points, with a search for the band edges over many further k-points): 48 to 69 s each on 16 vCPUs.", "Together these used 5.1 vCPU-hours."]}}